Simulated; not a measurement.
{"formula": "SnSiO3", "space_group": "P2/c", "property": "surface energy and band edges", "of": {"face": "(1 0 0)", "termination": "half a plane of O, with SnO at 1.26 Å beneath it as cut"}, "method": {"name": "r²SCAN on a slab", "program": "dft"}, "notes": ["The cut leaves half of one plane on each side, and a face that ends in a whole plane can have very different values.", "The cut breaks 2.2 Si–O (1.62 Å) bonds per nm², for the two new faces together.", "The slab is bare and stoichiometric. A learned potential (PET-OMat) chose its cut and starting positions, from which r²SCAN relaxed it, with its middle held.", "The values leave out spin–orbit coupling.", "The remaining notes are on the crystal's structure and ground state.", "The gap in r²SCAN is typically 20 to 30% too narrow, by our tests."], "caution": "Some of these results are doubtful; see the notes after them.", "structure": {"cell": {"a": 11.492, "b": 6.965, "c": 13.044, "beta": 121.28}, "sites": [["Sn", "4g", 0.1314, 0.4574, 0.1754], ["Sn", "4g", 0.2191, 0.1782, 0.8918], ["Sn", "4g", 0.4254, 0.1276, 0.3305], ["Si", "4g", 0.1443, 0.0936, 0.5994], ["Si", "4g", 0.2542, 0.3205, 0.4525], ["Si", "4g", 0.4607, 0.3705, 0.843], ["O", "2a", 0, 0, 0], ["O", "2f", 0.5, 0.724, 0.25], ["O", "4g", 0.1257, 0.2273, 0.6944], ["O", "4g", 0.1527, 0.4677, 0.3476], ["O", "4g", 0.188, 0.2468, 0.5296], ["O", "4g", 0.253, 0.0732, 0.1667], ["O", "4g", 0.2862, 0.1359, 0.3946], ["O", "4g", 0.3563, 0.4505, 0.2824], ["O", "4g", 0.3943, 0.4402, 0.541], ["O", "4g", 0.3967, 0.1991, 0.8823]], "relaxed_in": "r²SCAN", "starting_structure": "a calculated one from the Materials Project", "slab": {"atoms": 120, "thickness_A": 19.6, "surface_cell": {"a": 6.97, "b": 13.04, "gamma": 90.0}}}, "values": {"surface_energy_J_per_m2": null, "ionisation_energy_eV": null, "electron_affinity_eV": null}, "ground_state": {"method": "r²SCAN", "program": "dft", "energy_above_hull_meV_per_atom": 38, "magnetic_order": "none"}, "notes_on_the_results": {"notes": ["More than 3.5 Å below the face, neighbouring atoms move 0.6 Å against each other as the slab relaxes, so it may no longer be a piece of this crystal. So its figures are unreliable, and none is given as a value."], "on_the_method": {"known_error": "None applies, since it gives no value."}}, "run_times": {"this_property": ["The learned potential PET-OMat, first guess at the structure, which DFT may not use (60 atoms): 18 s on 4 vCPUs (AMD EPYC).", "The learned potential PET-OMat, screening and relaxations of candidate slabs, 4 runs: from 4.8 min (at most 128 atoms, 1 face) to 17 min (at most 128 atoms, 10 faces) on 16 vCPUs (AMD EPYC), summing to 40 min.", "r²SCAN relaxation in a fixed cell, 5 runs (cell with vacuum): from 67 s (120 atoms, 4 k-points, 6 steps) to 7.7 min (240 atoms, 4 k-points, 11 steps) on 16 vCPUs, summing to 15 min.", "r²SCAN single point, 10 runs: from 10 s (60 atoms, 18 k-points) to 2.5 min (240 atoms, 4 k-points, cell with vacuum) on 16 vCPUs (AMD EPYC), summing to 7.6 min.", "r²SCAN single point with band energies, 4 runs: from 9 s (60 atoms, 12 k-points, bands at 1 k-point) to 5.8 min (240 atoms, 4 k-points, bands at 12 k-points, cell with vacuum) on 16 vCPUs (AMD EPYC), summing to 8.5 min.", "HSE06 single point with band energies (60 atoms, 12 k-points, bands at 3 k-points): 37 s on 32 vCPUs (AMD EPYC).", "HSE06 single point, 2 runs (120 atoms, 2 k-points, cell with vacuum): 1.8 to 2.8 min each on 16 vCPUs (AMD EPYC).", "Together these used 21 vCPU-hours.", "These runs were for 3 cuts of its faces together."]}}